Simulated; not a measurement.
{"material": "amorphous Ho₀.₉Ta₀.₁O₁.₆ on 4H-SiC", "family": "amorphous insulators on GaN and silicon carbide", "design": {"channel": "4H-SiC", "host": "Ho", "guest": "Ta", "share": 0.1, "nitrogen": 0}, "what": "one periodic stack of amorphous Ho₀.₉Ta₀.₁O₁.₆ and 4H-SiC(0001), with two interfaces", "formula": "Ho31Ta3C120H24O66Si120", "method": "Quenched from the melt with the learned potential PET-MAD, and partly relaxed in r²SCAN (our DFT code) with the channel's inner planes held. The barriers use this stack's line-up, HSE06 edges for the channel, and dielectric-dependent PBE0 edges for the vibrating glass. The channel is two mirrored halves, whose backs are capped with hydrogen and face each other across a gap.", "check_against_measurements": {"summary": "Barriers for holes were compared with 18 photoemission values from three groups, mostly of simple oxides on GaN. A change of insulator within one group's values was 0.63 eV off, against 1.03 eV for predicting no change, but among the metal oxides alone it was hardly better than predicting no change. Barriers for electrons failed the same check (1.6 eV off, no better than no change), and oxynitrides, the interface's own dipole and the other properties are unchecked.", "properties": {"barrier for holes": {"bar": "missed, with an error in a change of 0.63 eV, where 0.5 was allowed and predicting no change gives 1.03", "least_change_taken_as_resolved": "0.65 eV"}}, "failed": {"barrier for electrons": "an error in a change of 1.63 eV, against a bar of 0.50 and 1.60 for predicting no change"}}, "known_limit": "Against 12 measured cases on GaN and SiC, ten of this method's conduction edges were within about 0.8 eV, as often high as low. MgO's was about 3 eV too low, and that of an oxide of Al and Ti 1.5 eV too high. So a change in the barrier for electrons between insulators was no better than predicting none. Where our DFT code holds a lanthanide's 4f shell in the core, it uses pslibrary's PAW files with an added f projector. That projector was set by agreement with VASP, so a repeat in VASP isn't wholly independent.", "caveats": ["The learned potential treated Ho as Y. DFT has Ho with its 4f shell in the core, so the edges leave out any 4f levels.", "By our own rule, a cell is partly crystallised if its cations' strongest Bragg peak is over half a perfect crystal's. Glassy ones have 0.15 to 0.4 of it, and some lie between.", "The hybrid's gaps of these glasses can miss those of real films by about 2 eV either way. Silica's is 9.9 eV against a measured 8.9 (Afanas'ev and Stesmans, 2000), and MgO's barriers on GaN are 2.3 eV for holes and 0.1 for electrons, against a measured 1.2 and 2.8 (Supardan and colleagues, 2019)."], "caution": "Some of these results are doubtful; see the notes after them.", "quench_ps": 13.8, "partly_crystallised": false, "strongest_bragg_peak_of_the_cations": 0.391, "barriers_ev": {"electrons": -0.373, "holes": 3.014}, "r2scan_gap_at_one_k_point_ev": 1.937, "largest_force_left_ev_angstrom": 0.096, "structure_from_learned_potential": {"lattice_angstrom": [[9.228, 5.328, 0.0], [-9.228, 5.328, 0.0], [0.0, 0.0, 45.136]], "sites_fractional": [["Si", 0.998, 0.5018, 0.6069], ["Si", 0.1641, 0.8334, 0.6096], ["Si", 0.9975, 0.0024, 0.6081], ["Si", 0.165, 0.3369, 0.6071], ["Si", 0.3346, 0.6709, 0.6094], ["Si", 0.3251, 0.163, 0.6064], ["Si", 0.4993, 0.4995, 0.6062], ["Si", 0.6653, 0.831, 0.6075], ["Si", 0.5017, 0.0062, 0.6083], ["Si", 0.6695, 0.337, 0.6046], ["Si", 0.8292, 0.6678, 0.6076], ["Si", 0.8325, 0.164, 0.6069], ["C", 0.1672, 0.6682, 0.5943], ["C", 0.3312, 0.9992, 0.5941], ["C", 0.1631, 0.1688, 0.5931], ["C", 0.3328, 0.5032, 0.594], ["C", 0.4998, 0.8364, 0.5946], ["C", 0.4965, 0.3302, 0.593], ["C", 0.6643, 0.6661, 0.5925], ["C", 0.831, 0.9981, 0.5931], ["C", 0.668, 0.1682, 0.5929], ["C", 0.8344, 0.5045, 0.5924], ["C", 0.9988, 0.8353, 0.5945], ["C", 0.9978, 0.334, 0.5934], ["Si", 0.1671, 0.6673, 0.5521], ["Si", 0.3327, 0.9993, 0.5519], ["Si", 0.1657, 0.1669, 0.5514], ["Si", 0.3331, 0.5011, 0.5517], ["Si", 0.4996, 0.8337, 0.5521], ["Si", 0.499, 0.3325, 0.5512], ["Si", 0.6665, 0.6668, 0.5512], ["Si", 0.8329, 0.9993, 0.5515], ["Si", 0.6668, 0.1664, 0.5512], ["Si", 0.834, 0.5013, 0.551], ["Si", 0.9999, 0.8337, 0.5522], ["Si", 0.9996, 0.3334, 0.5515], ["C", 0.1667, 0.5, 0.5375], ["C", 0.3333, 0.8333, 0.5375], ["C", 0.1667, 1.0, 0.5375], ["C", 0.3333, 0.3333, 0.5375], ["C", 0.5, 0.6667, 0.5375], ["C", 0.5, 0.1667, 0.5375], ["C", 0.6667, 0.5, 0.5375], ["C", 0.8333, 0.8333, 0.5375], ["C", 0.6667, 1.0, 0.5375], ["C", 0.8333, 0.3333, 0.5375], ["C", 0.0, 0.6667, 0.5375], ["C", 0.0, 0.1667, 0.5375], ["Si", 0.1667, 0.5, 0.4956], ["Si", 0.3333, 0.8333, 0.4956], ["Si", 0.1667, 1.0, 0.4956], ["Si", 0.3333, 0.3333, 0.4956], ["Si", 0.5, 0.6667, 0.4956], ["Si", 0.5, 0.1667, 0.4956], ["Si", 0.6667, 0.5, 0.4956], ["Si", 0.8333, 0.8333, 0.4956], ["Si", 0.6667, 1.0, 0.4956], ["Si", 0.8333, 0.3333, 0.4956], ["Si", 0.0, 0.6667, 0.4956], ["Si", 0.0, 0.1667, 0.4956], ["C", 0.1667, 0.6667, 0.4816], ["C", 0.3333, 0.0, 0.4816], ["C", 0.1667, 0.1667, 0.4816], ["C", 0.3333, 0.5, 0.4816], ["C", 0.5, 0.8333, 0.4816], ["C", 0.5, 0.3333, 0.4816], ["C", 0.6667, 0.6667, 0.4816], ["C", 0.8333, 0.0, 0.4816], ["C", 0.6667, 0.1667, 0.4816], ["C", 0.8333, 0.5, 0.4816], ["C", 0.0, 0.8333, 0.4816], ["C", 0.0, 0.3333, 0.4816], ["Si", 0.1667, 0.6667, 0.4398], ["Si", 0.3333, 0.0, 0.4398], ["Si", 0.1667, 0.1667, 0.4398], ["Si", 0.3333, 0.5, 0.4398], ["Si", 0.5, 0.8333, 0.4398], ["Si", 0.5, 0.3333, 0.4398], ["Si", 0.6667, 0.6667, 0.4398], ["Si", 0.8333, 0.0, 0.4398], ["Si", 0.6667, 0.1667, 0.4398], ["Si", 0.8333, 0.5, 0.4398], ["Si", 0.0, 0.8333, 0.4398], ["Si", 0.0, 0.3333, 0.4398], ["C", 1.0, 0.5, 0.426], ["C", 0.1667, 0.8333, 0.426], ["C", 0.0, 0.0, 0.426], ["C", 0.1667, 0.3333, 0.426], ["C", 0.3333, 0.6667, 0.426], ["C", 0.3333, 0.1667, 0.426], ["C", 0.5, 0.5, 0.426], ["C", 0.6667, 0.8333, 0.426], ["C", 0.5, 1.0, 0.426], ["C", 0.6667, 0.3333, 0.426], ["C", 0.8333, 0.6667, 0.426], ["C", 0.8333, 0.1667, 0.426], ["Si", 1.0, 0.5, 0.384], ["Si", 0.1667, 0.8333, 0.384], ["Si", 0.0, 0.0, 0.384], ["Si", 0.1667, 0.3333, 0.384], ["Si", 0.3333, 0.6667, 0.384], ["Si", 0.3333, 0.1667, 0.384], ["Si", 0.5, 0.5, 0.384], ["Si", 0.6667, 0.8333, 0.384], ["Si", 0.5, 1.0, 0.384], ["Si", 0.6667, 0.3333, 0.384], ["Si", 0.8333, 0.6667, 0.384], ["Si", 0.8333, 0.1667, 0.384], ["C", 0.1667, 0.6667, 0.37], ["C", 0.3333, 0.0, 0.37], ["C", 0.1667, 0.1667, 0.37], ["C", 0.3333, 0.5, 0.37], ["C", 0.5, 0.8333, 0.37], ["C", 0.5, 0.3333, 0.37], ["C", 0.6667, 0.6667, 0.37], ["C", 0.8333, 0.0, 0.37], ["C", 0.6667, 0.1667, 0.37], ["C", 0.8333, 0.5, 0.37], ["C", 0.0, 0.8333, 0.37], ["C", 0.0, 0.3333, 0.37], ["H", 0.1667, 0.6667, 0.3463], ["H", 0.3333, 0.0, 0.3463], ["H", 0.1667, 0.1667, 0.3463], ["H", 0.3333, 0.5, 0.3463], ["H", 0.5, 0.8333, 0.3463], ["H", 0.5, 0.3333, 0.3463], ["H", 0.6667, 0.6667, 0.3463], ["H", 0.8333, 0.0, 0.3463], ["H", 0.6667, 0.1667, 0.3463], ["H", 0.8333, 0.5, 0.3463], ["H", 0.0, 0.8333, 0.3463], ["H", 0.0, 0.3333, 0.3463], ["Si", 0.0016, 0.5072, 0.9995], ["Si", 0.1778, 0.8389, 0.0003], ["Si", 0.003, 0.9986, 0.9991], ["Si", 0.1664, 0.3369, 0.9999], ["Si", 0.3326, 0.6633, 0.9996], ["Si", 0.3387, 0.1726, 0.9983], ["Si", 0.5015, 0.5012, 0.9992], ["Si", 0.6707, 0.84, 0.9999], ["Si", 0.5085, 0.0113, 0.9992], ["Si", 0.6742, 0.3416, 0.0008], ["Si", 0.8344, 0.6702, 0.9992], ["Si", 0.8412, 0.1757, 0.0004], ["C", 0.1708, 0.6698, 0.0141], ["C", 0.3406, 0.0079, 0.0135], ["C", 0.169, 0.1689, 0.0126], ["C", 0.3352, 0.5006, 0.0138], ["C", 0.5006, 0.8372, 0.0123], ["C", 0.5029, 0.3364, 0.0137], ["C", 0.6682, 0.6709, 0.0134], ["C", 0.8384, 0.0043, 0.0135], ["C", 0.6722, 0.1723, 0.0142], ["C", 0.8372, 0.5073, 0.0143], ["C", 0.0051, 0.8343, 0.0133], ["C", 0.0041, 0.3413, 0.0144], ["Si", 0.1672, 0.6669, 0.0557], ["Si", 0.3349, 0.0018, 0.0555], ["Si", 0.1671, 0.1669, 0.0551], ["Si", 0.3335, 0.5, 0.0556], ["Si", 0.4998, 0.834, 0.0552], ["Si", 0.5001, 0.3336, 0.0555], ["Si", 0.6669, 0.6672, 0.0554], ["Si", 0.8344, 0.0006, 0.0555], ["Si", 0.6673, 0.1673, 0.0558], ["Si", 0.8341, 0.5015, 0.0558], ["Si", 0.0007, 0.8332, 0.0554], ["Si", 0.0007, 0.3349, 0.0558], ["C", 0.1667, 0.5, 0.0696], ["C", 0.3333, 0.8333, 0.0696], ["C", 0.1667, 1.0, 0.0696], ["C", 0.3333, 0.3333, 0.0696], ["C", 0.5, 0.6667, 0.0696], ["C", 0.5, 0.1667, 0.0696], ["C", 0.6667, 0.5, 0.0696], ["C", 0.8333, 0.8333, 0.0696], ["C", 0.6667, 1.0, 0.0696], ["C", 0.8333, 0.3333, 0.0696], ["C", 0.0, 0.6667, 0.0696], ["C", 0.0, 0.1667, 0.0696], ["Si", 0.1667, 0.5, 0.1116], ["Si", 0.3333, 0.8333, 0.1116], ["Si", 0.1667, 1.0, 0.1116], ["Si", 0.3333, 0.3333, 0.1116], ["Si", 0.5, 0.6667, 0.1116], ["Si", 0.5, 0.1667, 0.1116], ["Si", 0.6667, 0.5, 0.1116], ["Si", 0.8333, 0.8333, 0.1116], ["Si", 0.6667, 1.0, 0.1116], ["Si", 0.8333, 0.3333, 0.1116], ["Si", 0.0, 0.6667, 0.1116], ["Si", 0.0, 0.1667, 0.1116], ["C", 0.1667, 0.6667, 0.1255], ["C", 0.3333, 0.0, 0.1255], ["C", 0.1667, 0.1667, 0.1255], ["C", 0.3333, 0.5, 0.1255], ["C", 0.5, 0.8333, 0.1255], ["C", 0.5, 0.3333, 0.1255], ["C", 0.6667, 0.6667, 0.1255], ["C", 0.8333, 0.0, 0.1255], ["C", 0.6667, 0.1667, 0.1255], ["C", 0.8333, 0.5, 0.1255], ["C", 0.0, 0.8333, 0.1255], ["C", 0.0, 0.3333, 0.1255], ["Si", 0.1667, 0.6667, 0.1674], ["Si", 0.3333, 0.0, 0.1674], ["Si", 0.1667, 0.1667, 0.1674], ["Si", 0.3333, 0.5, 0.1674], ["Si", 0.5, 0.8333, 0.1674], ["Si", 0.5, 0.3333, 0.1674], ["Si", 0.6667, 0.6667, 0.1674], ["Si", 0.8333, 0.0, 0.1674], ["Si", 0.6667, 0.1667, 0.1674], ["Si", 0.8333, 0.5, 0.1674], ["Si", 0.0, 0.8333, 0.1674], ["Si", 0.0, 0.3333, 0.1674], ["C", 1.0, 0.5, 0.1812], ["C", 0.1667, 0.8333, 0.1812], ["C", 0.0, 0.0, 0.1812], ["C", 0.1667, 0.3333, 0.1812], ["C", 0.3333, 0.6667, 0.1812], ["C", 0.3333, 0.1667, 0.1812], ["C", 0.5, 0.5, 0.1812], ["C", 0.6667, 0.8333, 0.1812], ["C", 0.5, 1.0, 0.1812], ["C", 0.6667, 0.3333, 0.1812], ["C", 0.8333, 0.6667, 0.1812], ["C", 0.8333, 0.1667, 0.1812], ["Si", 1.0, 0.5, 0.2231], ["Si", 0.1667, 0.8333, 0.2231], ["Si", 0.0, 0.0, 0.2231], ["Si", 0.1667, 0.3333, 0.2231], ["Si", 0.3333, 0.6667, 0.2231], ["Si", 0.3333, 0.1667, 0.2231], ["Si", 0.5, 0.5, 0.2231], ["Si", 0.6667, 0.8333, 0.2231], ["Si", 0.5, 1.0, 0.2231], ["Si", 0.6667, 0.3333, 0.2231], ["Si", 0.8333, 0.6667, 0.2231], ["Si", 0.8333, 0.1667, 0.2231], ["C", 0.1667, 0.6667, 0.2371], ["C", 0.3333, 0.0, 0.2371], ["C", 0.1667, 0.1667, 0.2371], ["C", 0.3333, 0.5, 0.2371], ["C", 0.5, 0.8333, 0.2371], ["C", 0.5, 0.3333, 0.2371], ["C", 0.6667, 0.6667, 0.2371], ["C", 0.8333, 0.0, 0.2371], ["C", 0.6667, 0.1667, 0.2371], ["C", 0.8333, 0.5, 0.2371], ["C", 0.0, 0.8333, 0.2371], ["C", 0.0, 0.3333, 0.2371], ["H", 0.1667, 0.6667, 0.2608], ["H", 0.3333, 0.0, 0.2608], ["H", 0.1667, 0.1667, 0.2608], ["H", 0.3333, 0.5, 0.2608], ["H", 0.5, 0.8333, 0.2608], ["H", 0.5, 0.3333, 0.2608], ["H", 0.6667, 0.6667, 0.2608], ["H", 0.8333, 0.0, 0.2608], ["H", 0.6667, 0.1667, 0.2608], ["H", 0.8333, 0.5, 0.2608], ["H", 0.0, 0.8333, 0.2608], ["H", 0.0, 0.3333, 0.2608], ["O", 0.162, 0.3436, 0.6438], ["O", 0.2032, 0.714, 0.6986], ["O", 0.1833, 0.71, 0.9123], ["Ho", 0.8264, 0.2657, 0.8672], ["Ho", 0.7783, 0.2771, 0.6741], ["Ho", 0.4956, 0.3004, 0.6668], ["Ta", 0.3823, 0.8322, 0.8083], ["O", 0.881, 0.3081, 0.815], ["O", 0.6718, 0.8486, 0.9633], ["O", 0.009, 0.023, 0.7044], ["O", 0.8068, 0.0539, 0.8536], ["O", 0.679, 0.3466, 0.6407], ["O", 0.3069, 0.9509, 0.798], ["O", 0.748, 0.3029, 0.7615], ["O", 0.3054, 0.1843, 0.7519], ["O", 0.1586, 0.3378, 0.9636], ["Ho", 0.1563, 0.504, 0.6755], ["Ho", 0.9712, 0.9696, 0.8741], ["O", 0.0043, 0.5204, 0.9635], ["O", 0.3214, 0.6474, 0.9627], ["O", 0.4327, 0.9327, 0.7342], ["Ho", 0.6088, 0.8344, 0.8608], ["O", 0.83, 0.6786, 0.9625], ["Ho", 0.7825, 0.6725, 0.7509], ["O", 0.8239, 0.5756, 0.7946], ["Ho", 0.2009, 0.7413, 0.7455], ["Ho", 0.6095, 0.6389, 0.6789], ["O", 0.7974, 0.133, 0.7058], ["Ho", 0.1608, 0.1873, 0.675], ["O", 0.3665, 0.7167, 0.775], ["Ho", 0.7633, 0.6176, 0.8591], ["O", 0.1659, 0.6673, 0.8148], ["O", 0.5665, 0.8238, 0.9082], ["O", 0.3066, 0.1585, 0.6432], ["Ho", 0.1204, 0.436, 0.7978], ["Ho", 0.8154, 0.9837, 0.6766], ["O", 0.5745, 0.2174, 0.7007], ["O", 0.9912, 0.499, 0.6435], ["Ho", 0.5786, 0.8324, 0.7484], ["O", 0.7946, 0.8134, 0.8364], ["O", 0.585, 0.8198, 0.6991], ["Ho", 0.7542, 0.0438, 0.9304], ["O", 0.832, 0.1542, 0.6433], ["Ta", 0.4081, 0.4102, 0.8792], ["Ho", 0.3435, 0.4138, 0.7412], ["Ho", 0.0412, 0.8032, 0.8078], ["O", 0.4337, 0.4124, 0.6975], ["O", 0.0038, 0.7442, 0.855], ["Ho", 0.1527, 0.1658, 0.9348], ["O", 0.0078, 0.9851, 0.9627], ["O", 0.8187, 0.6634, 0.6437], ["O", 0.6864, 0.3527, 0.9652], ["O", 0.5094, 0.0232, 0.6445], ["Ho", 0.1481, 0.6642, 0.8658], ["O", 0.5251, 0.5892, 0.8604], ["O", 0.0289, 0.4455, 0.882], ["O", 0.1339, 0.9892, 0.9052], ["O", 0.9976, 0.0187, 0.6443], ["Ho", 0.1179, 0.4745, 0.9318], ["O", 0.1586, 0.8265, 0.6456], ["Ta", 0.7461, 0.3736, 0.8018], ["O", 0.957, 0.1176, 0.9063], ["Ho", 0.647, 0.6709, 0.9356], ["Ho", 0.0284, 0.7964, 0.9338], ["O", 0.5037, 0.4912, 0.642], ["O", 0.0973, 0.5121, 0.7573], ["O", 0.2023, 0.8467, 0.9642], ["Ho", 0.3085, 0.2048, 0.8052], ["O", 0.0711, 0.0237, 0.809], ["O", 0.0385, 0.8113, 0.7574], ["O", 0.5558, 0.6168, 0.7455], ["Ho", 0.547, 0.2335, 0.9336], ["Ho", 0.9774, 0.6738, 0.6751], ["O", 0.5027, 0.502, 0.9633], ["O", 0.9436, 0.4571, 0.699], ["O", 0.5904, 0.9281, 0.8033], ["O", 0.9941, 0.1959, 0.7717], ["O", 0.7318, 0.399, 0.845], ["Ho", 0.9386, 0.3068, 0.7359], ["O", 0.8054, 0.8852, 0.7637], ["O", 0.6672, 0.8209, 0.6437], ["O", 0.8224, 0.7584, 0.8994], ["Ho", 0.3851, 0.8292, 0.9362], ["O", 0.2919, 0.389, 0.7912], ["O", 0.319, 0.2574, 0.853], ["Ho", 0.847, 0.0264, 0.8058], ["O", 0.1526, 0.3485, 0.7096], ["O", 0.344, 0.1767, 0.9613], ["Ho", 0.0512, 0.035, 0.7502], ["O", 0.3908, 0.8027, 0.8502], ["O", 0.2704, 0.3975, 0.9055], ["Ho", 0.5102, 0.1599, 0.7456], ["O", 0.5418, 0.2682, 0.7962], ["O", 0.8512, 0.1869, 0.9649], ["O", 0.5201, 0.0273, 0.9617], ["O", 0.8021, 0.6711, 0.704], ["O", 0.5551, 0.4099, 0.9015], ["Ho", 0.4179, 0.8706, 0.68], ["O", 0.3376, 0.6758, 0.6465], ["O", 0.6732, 0.1676, 0.9042]]}, "structure_after_r2scan": {"lattice_angstrom": [[9.228, 5.328, 0.0], [-9.228, 5.328, 0.0], [0.0, 0.0, 45.136]], "sites_fractional": [["Si", 0.9972, 0.4995, 0.6067], ["Si", 0.1631, 0.8301, 0.6101], ["Si", 0.9961, 0.9996, 0.608], ["Si", 0.1639, 0.3332, 0.6071], ["Si", 0.3321, 0.6661, 0.6093], ["Si", 0.324, 0.16, 0.6065], ["Si", 0.4985, 0.4974, 0.606], ["Si", 0.6634, 0.8275, 0.6076], ["Si", 0.5006, 0.0032, 0.6087], ["Si", 0.669, 0.3351, 0.6052], ["Si", 0.8282, 0.6656, 0.6074], ["Si", 0.8316, 0.1616, 0.6073], ["C", 0.1662, 0.666, 0.5943], ["C", 0.3303, 0.9965, 0.5945], ["C", 0.1623, 0.1659, 0.5932], ["C", 0.3315, 0.4999, 0.594], ["C", 0.4981, 0.8333, 0.595], ["C", 0.4959, 0.328, 0.5933], ["C", 0.6634, 0.664, 0.5925], ["C", 0.8296, 0.9956, 0.5934], ["C", 0.6671, 0.1661, 0.5934], ["C", 0.8332, 0.5021, 0.5925], ["C", 0.9985, 0.8332, 0.5947], ["C", 0.9969, 0.3314, 0.5937], ["Si", 0.1669, 0.6669, 0.5521], ["Si", 0.3326, 0.9988, 0.552], ["Si", 0.1656, 0.1664, 0.5514], ["Si", 0.3328, 0.5005, 0.5517], ["Si", 0.4994, 0.8332, 0.5522], ["Si", 0.4989, 0.332, 0.5513], ["Si", 0.6664, 0.6666, 0.5512], ["Si", 0.8326, 0.9989, 0.5516], ["Si", 0.6667, 0.1661, 0.5515], ["Si", 0.8337, 0.5008, 0.5511], ["Si", 0.9999, 0.8334, 0.5522], ["Si", 0.9993, 0.3329, 0.5516], ["C", 0.1667, 0.5, 0.5375], ["C", 0.3333, 0.8333, 0.5375], ["C", 0.1667, 1.0, 0.5375], ["C", 0.3333, 0.3333, 0.5375], ["C", 0.5, 0.6667, 0.5375], ["C", 0.5, 0.1667, 0.5375], ["C", 0.6667, 0.5, 0.5375], ["C", 0.8333, 0.8333, 0.5375], ["C", 0.6667, 1.0, 0.5375], ["C", 0.8333, 0.3333, 0.5375], ["C", 0.0, 0.6667, 0.5375], ["C", 0.0, 0.1667, 0.5375], ["Si", 0.1667, 0.5, 0.4956], ["Si", 0.3333, 0.8333, 0.4956], ["Si", 0.1667, 1.0, 0.4956], ["Si", 0.3333, 0.3333, 0.4956], ["Si", 0.5, 0.6667, 0.4956], ["Si", 0.5, 0.1667, 0.4956], ["Si", 0.6667, 0.5, 0.4956], ["Si", 0.8333, 0.8333, 0.4956], ["Si", 0.6667, 1.0, 0.4956], ["Si", 0.8333, 0.3333, 0.4956], ["Si", 0.0, 0.6667, 0.4956], ["Si", 0.0, 0.1667, 0.4956], ["C", 0.1667, 0.6667, 0.4816], ["C", 0.3333, 0.0, 0.4816], ["C", 0.1667, 0.1667, 0.4816], ["C", 0.3333, 0.5, 0.4816], ["C", 0.5, 0.8333, 0.4816], ["C", 0.5, 0.3333, 0.4816], ["C", 0.6667, 0.6667, 0.4816], ["C", 0.8333, 0.0, 0.4816], ["C", 0.6667, 0.1667, 0.4816], ["C", 0.8333, 0.5, 0.4816], ["C", 0.0, 0.8333, 0.4816], ["C", 0.0, 0.3333, 0.4816], ["Si", 0.1667, 0.6667, 0.4398], ["Si", 0.3333, 0.0, 0.4398], ["Si", 0.1667, 0.1667, 0.4398], ["Si", 0.3333, 0.5, 0.4398], ["Si", 0.5, 0.8333, 0.4398], ["Si", 0.5, 0.3333, 0.4398], ["Si", 0.6667, 0.6667, 0.4398], ["Si", 0.8333, 0.0, 0.4398], ["Si", 0.6667, 0.1667, 0.4398], ["Si", 0.8333, 0.5, 0.4398], ["Si", 0.0, 0.8333, 0.4398], ["Si", 0.0, 0.3333, 0.4398], ["C", 1.0, 0.5, 0.426], ["C", 0.1667, 0.8333, 0.426], ["C", 0.0, 0.0, 0.426], ["C", 0.1667, 0.3333, 0.426], ["C", 0.3333, 0.6667, 0.426], ["C", 0.3333, 0.1667, 0.426], ["C", 0.5, 0.5, 0.426], ["C", 0.6667, 0.8333, 0.426], ["C", 0.5, 1.0, 0.426], ["C", 0.6667, 0.3333, 0.426], ["C", 0.8333, 0.6667, 0.426], ["C", 0.8333, 0.1667, 0.426], ["Si", 1.0, 0.5, 0.384], ["Si", 0.1667, 0.8333, 0.384], ["Si", 0.0, 0.0, 0.384], ["Si", 0.1667, 0.3333, 0.384], ["Si", 0.3333, 0.6667, 0.384], ["Si", 0.3333, 0.1667, 0.384], ["Si", 0.5, 0.5, 0.384], ["Si", 0.6667, 0.8333, 0.384], ["Si", 0.5, 1.0, 0.384], ["Si", 0.6667, 0.3333, 0.384], ["Si", 0.8333, 0.6667, 0.384], ["Si", 0.8333, 0.1667, 0.384], ["C", 0.1667, 0.6667, 0.37], ["C", 0.3333, 0.0, 0.37], ["C", 0.1667, 0.1667, 0.37], ["C", 0.3333, 0.5, 0.37], ["C", 0.5, 0.8333, 0.37], ["C", 0.5, 0.3333, 0.37], ["C", 0.6667, 0.6667, 0.37], ["C", 0.8333, 0.0, 0.37], ["C", 0.6667, 0.1667, 0.37], ["C", 0.8333, 0.5, 0.37], ["C", 0.0, 0.8333, 0.37], ["C", 0.0, 0.3333, 0.37], ["H", 0.1667, 0.6667, 0.3463], ["H", 0.3333, 0.0, 0.3463], ["H", 0.1667, 0.1667, 0.3463], ["H", 0.3333, 0.5, 0.3463], ["H", 0.5, 0.8333, 0.3463], ["H", 0.5, 0.3333, 0.3463], ["H", 0.6667, 0.6667, 0.3463], ["H", 0.8333, 0.0, 0.3463], ["H", 0.6667, 0.1667, 0.3463], ["H", 0.8333, 0.5, 0.3463], ["H", 0.0, 0.8333, 0.3463], ["H", 0.0, 0.3333, 0.3463], ["Si", 0.0, 0.5048, 0.9996], ["Si", 0.1766, 0.8363, 0.0003], ["Si", 0.0017, 0.9958, 0.9993], ["Si", 0.1651, 0.3339, 0.9997], ["Si", 0.3307, 0.6604, 0.9997], ["Si", 0.3367, 0.1697, 0.9984], ["Si", 0.5002, 0.4991, 0.9991], ["Si", 0.6695, 0.8374, 0.0001], ["Si", 0.5063, 0.0073, 0.9992], ["Si", 0.6719, 0.3385, 0.0004], ["Si", 0.833, 0.6678, 0.9995], ["Si", 0.8395, 0.1731, 0.0], ["C", 0.1695, 0.6675, 0.0141], ["C", 0.3391, 0.0052, 0.0134], ["C", 0.1677, 0.1666, 0.0125], ["C", 0.3338, 0.4981, 0.0136], ["C", 0.4993, 0.8342, 0.0122], ["C", 0.5016, 0.3342, 0.0135], ["C", 0.6671, 0.6688, 0.0134], ["C", 0.8372, 0.0023, 0.0133], ["C", 0.6707, 0.1698, 0.0138], ["C", 0.8352, 0.5042, 0.0141], ["C", 0.0041, 0.8319, 0.0132], ["C", 0.0027, 0.3387, 0.0141], ["Si", 0.1669, 0.6664, 0.0557], ["Si", 0.3347, 0.0014, 0.0555], ["Si", 0.1669, 0.1667, 0.0551], ["Si", 0.3332, 0.4995, 0.0556], ["Si", 0.4994, 0.8334, 0.0552], ["Si", 0.4998, 0.3332, 0.0554], ["Si", 0.6667, 0.6668, 0.0554], ["Si", 0.8343, 0.0004, 0.0554], ["Si", 0.667, 0.167, 0.0556], ["Si", 0.8337, 0.5009, 0.0557], ["Si", 0.0005, 0.8327, 0.0554], ["Si", 0.0005, 0.3345, 0.0557], ["C", 0.1667, 0.5, 0.0696], ["C", 0.3333, 0.8333, 0.0696], ["C", 0.1667, 1.0, 0.0696], ["C", 0.3333, 0.3333, 0.0696], ["C", 0.5, 0.6667, 0.0696], ["C", 0.5, 0.1667, 0.0696], ["C", 0.6667, 0.5, 0.0696], ["C", 0.8333, 0.8333, 0.0696], ["C", 0.6667, 1.0, 0.0696], ["C", 0.8333, 0.3333, 0.0696], ["C", 0.0, 0.6667, 0.0696], ["C", 0.0, 0.1667, 0.0696], ["Si", 0.1667, 0.5, 0.1116], ["Si", 0.3333, 0.8333, 0.1116], ["Si", 0.1667, 1.0, 0.1116], ["Si", 0.3333, 0.3333, 0.1116], ["Si", 0.5, 0.6667, 0.1116], ["Si", 0.5, 0.1667, 0.1116], ["Si", 0.6667, 0.5, 0.1116], ["Si", 0.8333, 0.8333, 0.1116], ["Si", 0.6667, 1.0, 0.1116], ["Si", 0.8333, 0.3333, 0.1116], ["Si", 0.0, 0.6667, 0.1116], ["Si", 0.0, 0.1667, 0.1116], ["C", 0.1667, 0.6667, 0.1255], ["C", 0.3333, 0.0, 0.1255], ["C", 0.1667, 0.1667, 0.1255], ["C", 0.3333, 0.5, 0.1255], ["C", 0.5, 0.8333, 0.1255], ["C", 0.5, 0.3333, 0.1255], ["C", 0.6667, 0.6667, 0.1255], ["C", 0.8333, 0.0, 0.1255], ["C", 0.6667, 0.1667, 0.1255], ["C", 0.8333, 0.5, 0.1255], ["C", 0.0, 0.8333, 0.1255], ["C", 0.0, 0.3333, 0.1255], ["Si", 0.1667, 0.6667, 0.1674], ["Si", 0.3333, 0.0, 0.1674], ["Si", 0.1667, 0.1667, 0.1674], ["Si", 0.3333, 0.5, 0.1674], ["Si", 0.5, 0.8333, 0.1674], ["Si", 0.5, 0.3333, 0.1674], ["Si", 0.6667, 0.6667, 0.1674], ["Si", 0.8333, 0.0, 0.1674], ["Si", 0.6667, 0.1667, 0.1674], ["Si", 0.8333, 0.5, 0.1674], ["Si", 0.0, 0.8333, 0.1674], ["Si", 0.0, 0.3333, 0.1674], ["C", 1.0, 0.5, 0.1812], ["C", 0.1667, 0.8333, 0.1812], ["C", 0.0, 0.0, 0.1812], ["C", 0.1667, 0.3333, 0.1812], ["C", 0.3333, 0.6667, 0.1812], ["C", 0.3333, 0.1667, 0.1812], ["C", 0.5, 0.5, 0.1812], ["C", 0.6667, 0.8333, 0.1812], ["C", 0.5, 1.0, 0.1812], ["C", 0.6667, 0.3333, 0.1812], ["C", 0.8333, 0.6667, 0.1812], ["C", 0.8333, 0.1667, 0.1812], ["Si", 1.0, 0.5, 0.2231], ["Si", 0.1667, 0.8333, 0.2231], ["Si", 0.0, 0.0, 0.2231], ["Si", 0.1667, 0.3333, 0.2231], ["Si", 0.3333, 0.6667, 0.2231], ["Si", 0.3333, 0.1667, 0.2231], ["Si", 0.5, 0.5, 0.2231], ["Si", 0.6667, 0.8333, 0.2231], ["Si", 0.5, 1.0, 0.2231], ["Si", 0.6667, 0.3333, 0.2231], ["Si", 0.8333, 0.6667, 0.2231], ["Si", 0.8333, 0.1667, 0.2231], ["C", 0.1667, 0.6667, 0.2371], ["C", 0.3333, 0.0, 0.2371], ["C", 0.1667, 0.1667, 0.2371], ["C", 0.3333, 0.5, 0.2371], ["C", 0.5, 0.8333, 0.2371], ["C", 0.5, 0.3333, 0.2371], ["C", 0.6667, 0.6667, 0.2371], ["C", 0.8333, 0.0, 0.2371], ["C", 0.6667, 0.1667, 0.2371], ["C", 0.8333, 0.5, 0.2371], ["C", 0.0, 0.8333, 0.2371], ["C", 0.0, 0.3333, 0.2371], ["H", 0.1667, 0.6667, 0.2608], ["H", 0.3333, 0.0, 0.2608], ["H", 0.1667, 0.1667, 0.2608], ["H", 0.3333, 0.5, 0.2608], ["H", 0.5, 0.8333, 0.2608], ["H", 0.5, 0.3333, 0.2608], ["H", 0.6667, 0.6667, 0.2608], ["H", 0.8333, 0.0, 0.2608], ["H", 0.6667, 0.1667, 0.2608], ["H", 0.8333, 0.5, 0.2608], ["H", 0.0, 0.8333, 0.2608], ["H", 0.0, 0.3333, 0.2608], ["O", 0.1589, 0.3351, 0.6439], ["O", 0.1895, 0.6939, 0.6984], ["O", 0.1783, 0.6992, 0.9117], ["Ho", 0.8114, 0.2519, 0.8668], ["Ho", 0.7537, 0.251, 0.6747], ["Ho", 0.4912, 0.3004, 0.6661], ["Ta", 0.3687, 0.8062, 0.8076], ["O", 0.8687, 0.2965, 0.8149], ["O", 0.6706, 0.8443, 0.9633], ["O", 0.0001, 0.0126, 0.7043], ["O", 0.7945, 0.0408, 0.853], ["O", 0.6778, 0.3437, 0.6415], ["O", 0.2907, 0.9252, 0.799], ["O", 0.7342, 0.2813, 0.7612], ["O", 0.2925, 0.1702, 0.7512], ["O", 0.1555, 0.3311, 0.9632], ["Ho", 0.1429, 0.4874, 0.675], ["Ho", 0.9584, 0.9506, 0.8758], ["O", 0.002, 0.5187, 0.9635], ["O", 0.3172, 0.6427, 0.9626], ["O", 0.418, 0.9178, 0.7334], ["Ho", 0.5982, 0.8201, 0.8611], ["O", 0.8279, 0.6759, 0.9626], ["Ho", 0.771, 0.6572, 0.75], ["O", 0.8119, 0.5589, 0.7933], ["Ho", 0.1896, 0.7247, 0.7446], ["Ho", 0.5994, 0.6311, 0.6786], ["O", 0.7768, 0.1099, 0.7064], ["Ho", 0.1561, 0.1776, 0.6746], ["O", 0.3548, 0.6997, 0.7728], ["Ho", 0.7558, 0.6051, 0.8585], ["O", 0.1544, 0.6414, 0.8145], ["O", 0.5625, 0.8151, 0.9084], ["O", 0.3048, 0.1537, 0.6435], ["Ho", 0.1002, 0.4123, 0.7964], ["Ho", 0.8102, 0.9742, 0.6758], ["O", 0.5579, 0.2105, 0.7012], ["O", 0.992, 0.4992, 0.6432], ["Ho", 0.5663, 0.8161, 0.7469], ["O", 0.7845, 0.8, 0.8367], ["O", 0.5686, 0.8039, 0.6984], ["Ho", 0.7462, 0.0357, 0.9309], ["O", 0.8297, 0.1486, 0.644], ["Ta", 0.3987, 0.3942, 0.8787], ["Ho", 0.3291, 0.3976, 0.7403], ["Ho", 0.0367, 0.7859, 0.8066], ["O", 0.4163, 0.4028, 0.6964], ["O", 0.9942, 0.7248, 0.8536], ["Ho", 0.1466, 0.1557, 0.9349], ["O", 0.0072, 0.9798, 0.9628], ["O", 0.8175, 0.6607, 0.6435], ["O", 0.6806, 0.3467, 0.9646], ["O", 0.5095, 0.0183, 0.6453], ["Ho", 0.1349, 0.6432, 0.8658], ["O", 0.5215, 0.5777, 0.8616], ["O", 0.0101, 0.4297, 0.8834], ["O", 0.1261, 0.976, 0.9056], ["O", 0.9948, 0.0145, 0.6444], ["Ho", 0.1132, 0.4676, 0.9326], ["O", 0.1589, 0.82, 0.6464], ["Ta", 0.7318, 0.3573, 0.8011], ["O", 0.9449, 0.0954, 0.9072], ["Ho", 0.6468, 0.6684, 0.9364], ["Ho", 0.0257, 0.7858, 0.9348], ["O", 0.502, 0.4887, 0.6419], ["O", 0.0828, 0.4945, 0.7564], ["O", 0.2008, 0.8412, 0.9641], ["Ho", 0.2952, 0.1898, 0.8038], ["O", 0.0592, 0.0031, 0.8062], ["O", 0.027, 0.7943, 0.7566], ["O", 0.544, 0.6011, 0.7447], ["Ho", 0.5387, 0.2202, 0.9344], ["Ho", 0.9675, 0.6573, 0.6739], ["O", 0.5013, 0.5006, 0.9632], ["O", 0.9272, 0.4316, 0.6977], ["O", 0.5777, 0.9058, 0.8031], ["O", 0.9762, 0.1758, 0.7715], ["O", 0.7178, 0.3839, 0.8445], ["Ho", 0.9246, 0.2881, 0.7348], ["O", 0.7922, 0.8665, 0.7627], ["O", 0.6629, 0.8137, 0.6438], ["O", 0.8167, 0.7405, 0.8991], ["Ho", 0.3789, 0.8211, 0.936], ["O", 0.2747, 0.37, 0.7902], ["O", 0.3111, 0.2472, 0.8512], ["Ho", 0.8333, 0.0002, 0.8058], ["O", 0.1367, 0.3309, 0.7096], ["O", 0.339, 0.1704, 0.9613], ["Ho", 0.0381, 0.0182, 0.7501], ["O", 0.3783, 0.7743, 0.8496], ["O", 0.2594, 0.383, 0.9044], ["Ho", 0.4976, 0.1443, 0.7451], ["O", 0.5267, 0.2526, 0.7952], ["O", 0.8488, 0.1828, 0.9643], ["O", 0.5159, 0.0185, 0.9615], ["O", 0.7893, 0.6525, 0.7034], ["O", 0.5374, 0.382, 0.9012], ["Ho", 0.4015, 0.853, 0.6782], ["O", 0.3303, 0.6649, 0.6466], ["O", 0.6644, 0.1548, 0.9042]]}, "definitions": "The barrier for holes is the channel's valence edge less the insulator's, and that for electrons is the insulator's conduction edge less the channel's. By our own rule, the glass's valence edge passes over one filled level for every 20 anions, which in oxides usually puts it 0.2 to 0.7 eV under the highest, and with nitrogen can put it further. Its conduction edge passes over up to as many empty levels that are spread over fewer than ten atoms.", "notes_on_the_results": {"caveats": ["Half or more of this design's stacks partly crystallised, so its mean barriers aren't those of a wholly amorphous insulator."]}, "run_times": ["r²SCAN and HSE06 on the channel's crystal in our DFT code (8 atoms): 8 s on 16 vCPUs (Intel Xeon).", "melt, quench and vibrations of the glass with PET-MAD, 6 runs (99 atoms): 1,406 to 3,308 s each on 4 vCPUs (AMD EPYC).", "r²SCAN relaxation of the glass in our DFT code, 6 runs (99 atoms): 141 to 922 s each on 16 vCPUs (Intel Xeon).", "levels of the glass in our DFT code, once with HSE06 and twice with dielectric-dependent PBE0, 6 runs (99 atoms): 280 to 731 s each on 16 vCPUs (Intel Xeon).", "melt and quench of the insulator on the channel with PET-MAD, 10 runs (268 atoms): 1,017 to 1,616 s each on 16 vCPUs (AMD EPYC).", "r²SCAN relaxation of the stack in our DFT code, 10 runs (364 atoms): 247 to 545 s each on 16 vCPUs (Intel Xeon)."]}